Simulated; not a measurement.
{"formula": "ScHfTi", "space_group": "P-6m2", "property": "magnetic ground state among collinear orders", "method": {"name": "r²SCAN", "program": "dft", "known_error": "On metals with no moment on V to Ni or in an f shell in our tests, it told rightly whether a magnet has a net moment or is an antiferromagnet in 4 of 7, gave moments to 7 of 18 that have no magnetic order, and made weak magnets' moments several times too large. Its competing phases and elements may have used any of our builds. Put on one zero, their energies agreed within 0.13 meV per atom in nine of ten, but about one magnetic run in fifty ended in another state."}, "notes": ["The moments are spins alone, and a site's is that within a sphere whose radius is about 0.4 of its atom's shortest bond.", "The values with spin–orbit coupling rest on a further run, with no atom moved and the spins started along c. All the others leave it out.", "r²SCAN can give a metal moments that are too large, or that the real one lacks, and can choose the wrong order."], "caution": "Some of these results are doubtful; see the notes after them.", "values": {"magnetic_order": "ferromagnetic", "kind_of_order_is_decided_in_this_method": true, "net_moment_μB_per_formula_unit": 0.57, "magnetisation_T": 0.11, "site_moments_μB": {"Sc": -0.05, "Hf": -0.08, "Ti": 0.59}, "spin_polarisation_at_fermi_level_percent": -29, "with_spin_orbit": {"sizes_of_spin_moments_μB": {"Ti": 0.6}, "net_spin_moment_μB_per_formula_unit": 0.58}, "without_it_on_the_same_k_points": {"sizes_of_spin_moments_μB": {"Ti": 0.58}, "net_spin_moment_μB_per_formula_unit": 0.57}, "list_of_orders": [{"order": "parallel spins", "energy_meV_per_magnetic_atom": 0}, {"order": "spins opposed in half of the Ti–Ti pairs at 3.07 Å and none at 4.85 Å", "energy_meV_per_magnetic_atom": 11.8}, {"order": "spins opposed in none of the Ti–Ti pairs at 3.07 Å and 2/3 at 4.85 Å (0.5 μB on Ti)", "energy_meV_per_magnetic_atom": 13.0}, {"order": "spins opposed in half of the Ti–Ti pairs at 3.07 Å and 2/3 at 4.85 Å (0.2 μB on Ti)", "energy_meV_per_magnetic_atom": 24}]}, "structure": {"cell": {"a": 4.854, "c": 3.07}, "sites": [["Sc", "1a", 0, 0, 0], ["Hf", "1d", "1/3", "2/3", 0.5], ["Ti", "1e", "2/3", "1/3", 0]], "relaxed_in": "r²SCAN", "starting_structure": "a calculated one from the Alexandria database"}, "ground_state": {"method": "r²SCAN", "program": "dft", "energy_above_hull_meV_per_atom": 68}, "notes_on_the_results": {"notes": ["By their coarse meshes of k-points, the list's energies can be several meV off.", "The polarisation is averaged over about 0.1 eV, and is negative since it favours the minority spin.", "This is the lowest state found from seven collinear starts. The list's distances and energies, per Ti, are from rougher runs with fewer k-points, on the structure relaxed from parallel spins. With the two compared states relaxed and with the full k-points, the best other state (spins opposed in none of the pairs at 3.07 Å and 2/3 at 4.85 Å) lies 11.1 meV per Ti higher. The list leaves out the state without moments, which lies at +24."]}}